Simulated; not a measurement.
{"material": "amorphous Sb₂₄Ge₁₀Se₆₆", "nominal_atomic_percent": {"Ge": 10.0, "Sb": 24.0, "Se": 66.0}, "how_its_cells_were_made": "A learned potential (a NEP) cooled 6 melts of about 100 atoms (starting temperature 1200 K) at 0.7 K/ps, under 0.3 GPa, and another, PET-MAD, annealed them. VASP, in r²SCAN+rVV10 without spin, then relaxed each glass's atoms and volume at 0 K. The melts were cooled under a load, which was chosen to bring six trial glasses near their measured densities. So fast a quench leaves more disorder than a real glass has, and the composition may really crystallise or unmix.", "cell": "Number 1 of 6. One cell's values scatter about the glass's.", "atoms_in_the_cell": {"Ge": 10, "Sb": 24, "Se": 66}, "structure": {"method": "A learned potential's quench, last relaxed in r²SCAN+rVV10 by our DFT code.", "cubic_cell_side_angstrom": 14.445, "positions_angstrom": {"Ge": [[3.06, 8.77, 4.42], [11.07, 5.82, 6.67], [0.12, 8.35, 10.81], [3.78, 8.83, 10.86], [8.95, 10.09, 5.29], [2.87, 4.43, 14.19], [6.14, 7.83, 6.24], [5.42, 2.09, 11.2], [4.73, 13.76, 1.78], [13.15, 10.15, 1.88]], "Sb": [[14.41, 11.67, 10.12], [8.89, 0.19, 8.8], [13.24, 0.74, 11.71], [12.0, 3.21, 3.77], [4.86, 0.66, 7.4], [8.86, 2.75, 1.5], [11.7, 2.12, 7.36], [2.15, 9.13, 7.72], [4.05, 11.61, 13.27], [12.06, 12.13, 4.84], [1.06, 14.1, 5.59], [11.95, 0.49, 0.76], [11.32, 7.06, 9.94], [9.85, 8.36, 1.75], [0.96, 6.85, 2.15], [1.22, 12.68, 2.52], [11.07, 10.98, 12.67], [1.68, 0.95, 9.53], [12.54, 3.99, 13.85], [7.69, 3.82, 9.51], [5.88, 11.9, 5.0], [7.66, 12.36, 0.1], [7.94, 7.97, 12.74], [6.58, 5.39, 2.38]], "Se": [[8.34, 11.98, 4.01], [10.31, 0.04, 6.61], [7.21, 5.7, 6.73], [2.02, 7.11, 5.67], [5.4, 4.12, 5.98], [4.18, 9.0, 13.17], [7.58, 9.02, 0.64], [7.14, 3.11, 3.46], [5.68, 7.82, 9.79], [10.43, 2.19, 9.62], [4.33, 1.6, 13.23], [6.41, 12.03, 12.3], [14.29, 11.75, 0.52], [8.91, 8.0, 4.13], [1.22, 13.98, 11.72], [5.37, 8.25, 4.03], [7.26, 9.79, 7.02], [3.21, 3.42, 1.88], [2.9, 10.75, 5.76], [13.81, 3.27, 11.65], [9.91, 6.45, 13.51], [10.83, 10.78, 1.87], [3.57, 3.67, 7.46], [2.14, 7.12, 10.41], [2.33, 9.08, 2.17], [13.7, 2.46, 1.19], [1.12, 6.03, 14.12], [13.2, 7.92, 1.11], [6.28, 12.89, 7.37], [10.08, 0.75, 2.61], [3.98, 5.41, 2.84], [9.38, 7.12, 7.59], [9.72, 13.21, 13.1], [4.82, 11.4, 1.37], [9.32, 9.63, 11.26], [10.93, 10.38, 6.5], [12.25, 6.91, 4.92], [5.11, 4.17, 10.14], [13.66, 9.27, 8.82], [13.52, 0.46, 9.14], [7.36, 1.95, 7.6], [0.47, 2.12, 6.33], [13.91, 10.39, 4.08], [4.98, 14.21, 4.09], [13.11, 6.86, 11.84], [10.14, 3.78, 5.77], [4.65, 0.22, 9.98], [4.33, 7.37, 7.81], [3.31, 10.81, 9.72], [6.51, 4.42, 14.37], [7.77, 2.05, 11.45], [13.66, 5.06, 4.63], [4.75, 5.75, 13.57], [12.53, 5.2, 8.44], [13.79, 14.29, 3.29], [2.37, 3.14, 5.41], [2.43, 13.52, 7.88], [10.74, 2.13, 13.5], [2.58, 0.04, 1.06], [10.62, 4.66, 2.16], [11.87, 12.29, 10.59], [0.41, 10.2, 12.23], [2.28, 2.71, 12.66], [13.72, 12.66, 6.78], [9.94, 5.32, 11.43], [6.58, 0.31, 0.61]]}}, "density": {"method": "The volume that VASP's r²SCAN+rVV10 gave after the learned potential's quench.", "known_error": "It was about 4% under the measured density in 32 chalcogenide glasses and films.", "g_per_cm3": 4.88}, "thermal_conductivity": {"method": "Calculated by the harmonic theory of Allen and Feldman, in r²SCAN+rVV10 without spin, by our plane-wave PAW DFT code. That relaxed the cell's atoms again at its volume, to 0.003 eV/Å, and found its force constants by perturbation theory, at 300 eV and Γ. They were interpolated to 4×4×4 wavevectors, with the long-ranged forces of the Born charges. A mode's diffusivity sums its couplings to the others by the heat flux, and we gave that sum's delta function a Gaussian's standard deviation of 0.36 meV, which is four spacings of the lower half of the modes. The modes have Bose–Einstein statistics, and the structure is frozen at every temperature. Anharmonicity, the long free paths of sound waves, any electrons' heat and a film's interfaces are left out.", "known_error": "It usually reads low, and it failed its check on changes. For about 35 chalcogenide glasses and films at room temperature, it gave a median of about 0.75 of the measured value, and 0.6 to 1.15 for eight in ten. Most bulk selenides read about 0.7, as did Ge₂Sb₂Te₅, the best-measured film, while one laboratory's films and two Te-rich glasses mostly read high. It followed the changes among bulk Ge–Ga–Se glasses, but among like tellurides it did worse than assuming none. Other temperatures are unchecked, and many such glasses soften or crystallise below 600 K.", "at_300_k_w_per_m_k": 0.158, "along_x_y_and_z_at_300_k_w_per_m_k": [0.182, 0.135, 0.157], "by_temperature_w_per_m_k": {"100 K": 0.143, "150 K": 0.151, "200 K": 0.155, "250 K": 0.157, "300 K": 0.158, "400 K": 0.159, "500 K": 0.16, "600 K": 0.16}}, "dielectric_response": {"method": "Perturbation theory in r²SCAN+rVV10 by our DFT code, on one shifted k-point, with the ions' part from the harmonic modes at Γ. One soft mode can dominate that part in a cell.", "known_error": "These weren't checked against measurements, and defect levels in a quenched cell's gap can inflate them. In 99 chalcogenide cells the electronic constant was a median 6% above that of a method in VASP, and the static one 9%. In this cell, the program warned that the k-points may be too few for this response.", "electronic_dielectric_constant": 9.19, "static_dielectric_constant": 19.5, "mean_born_charges_e": {"Ge": 2.6, "Sb": 3.1, "Se": -1.52}}, "run_times": ["r²SCAN+rVV10 relaxation, perturbation theory with a field and Allen–Feldman sums in our DFT code (100 atoms): 1,024 s on 16 vCPUs (AMD EPYC)."]}